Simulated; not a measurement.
{"formula": "Gd2Ru2O7", "space_group": "Fd-3m", "property": "a calculation that gave no result", "of": {"calculation": "a search for hops in a learned potential", "settings": {"ion": "Gd", "by": "interstitial"}}, "method": {"name": "a search for hops in a learned potential, for the crystal as relaxed in r²SCAN", "program": "UPET 0.3.1, and the DFT code"}, "notes": ["The remaining notes are on the crystal's structure and ground state.", "r²SCAN can choose the wrong magnetic order, or give one to a crystal that really has none."], "caution": "The crystal's structure or ground state is in some doubt; see the notes after the results.", "structure": {"origin_choice": 2, "cell": {"a": 10.233}, "sites": [["Gd", "16c", 0, 0, 0], ["Ru", "16d", 0.5, 0.5, 0.5], ["O", "8a", 0.125, 0.125, 0.125], ["O", "48f", 0.416, 0.125, 0.125]], "relaxed_in": "r²SCAN", "starting_structure": "a calculated one from the Materials Project"}, "ground_state": {"method": "r²SCAN", "program": "dft", "energy_above_hull_meV_per_atom": 0, "magnetic_order": "antiferromagnetic", "kind_of_order_is_decided_in_this_method": false}, "notes_on_the_results": {"notes": ["No barrier is given for interstitial Gd, since the search in the learned potential failed to reach the saddle of a hop that may decide the barrier. So DFT had no sound path to calculate. The search ran in the learned potential PET-OMat, in a supercell of 88 atoms that repeats every 10.2 Å, with the crystal's lattice held. The interstitial and its saddles were then relaxed again in a cell of 176 atoms (14.5 Å), whose energies are given. The potential has no notion of charge. The interstitial can rest in several forms. The lowest turned up only along one of the paths, and is at (0.06, 0.06, 0.56), with 3 O at 2.18 Å, 6 more O at 2.59 to 2.79 Å and 4 Ru at 2.86 to 2.95 Å (1 atom of Ru has moved 1.8 Å). Form A, which is 1.39 eV higher, is at (0.12, 0.12, 0.62), with 6 O at 2.31 Å and 4 Ru at 2.54 Å. Form B, which is 1.77 eV higher, is at (0.01, 0.01, 0.74), with 7 O at 2.22 to 2.41 Å and 3 Ru at 2.68 Å. Energies are counted from the interstitial's lowest form. The interstitial's lowest hops are one from form A to form B, of 4.21 Å, with its saddle at 1.95 eV (3.90 in the smaller cell); one from form A to form B, of 2.08 Å along ⟨111⟩, at 3.34 eV; one from form A to form B, in which 2 atoms move together, by 4.24 and 2.63 Å, at 3.39 eV; one from form B to form B, in which 2 atoms move together, by 4.39 and 2.63 Å, at 3.40 eV; another from form A to form B, in which 2 atoms move together, by 4.24 and 2.63 Å, at 3.80 eV. Of 15 candidate hops, 9 were followed to a saddle. The search dropped 2 of the 15 beforehand, for lying over about 5 eV halfway or for sliding to another resting place. As the potential relaxes them, without DFT, the hops that it followed to a saddle cross the crystal in all three directions at 1.95 eV, which fails a check and may be far off. That figure doesn't count as a value. Halfway along, and roughly relaxed by the potential in the smaller cell, one hop whose saddle wasn't reached lies at 3.57 eV. The search broke down there, so that is no result. Every barrier, place, length and energy here, but the perfect crystal's, comes from structures that the learned potential relaxed and DFT didn't. Fixed settings of the search for hops, unless a run says otherwise: BFGS relaxes the defect's forms to 0.015 eV/Å or for 150 steps, whichever comes first. Each hop is first relaxed halfway along, in up to 5 of the roomiest ways past the atoms in between. Only hops that may bear on a barrier, and a few more, get a band, by one of those ways. Another way gets one only if its middle lies below that band's top, so a lower way can be missed. A band starts with 5 to 9 images between its ends, and has springs of 1 eV/Å² and the improved tangent. FIRE moves it to 0.3 eV/Å or for 25 steps, and then, with its top image climbing and looser limits for the others, to 0.04 eV/Å or for 80 steps. A band that passes a resting place is split there. A top image that hasn't settled is then moved on its own, by BFGS. A hop is given up if its ends relax to other places, if over 0.12 eV/Å is left on its top image, or if an atom jumps over 2.2 Å between images. In a larger cell BFGS relaxes each form and saddle to 0.01 eV/Å or for 110 steps, with a saddle kept from moving along its unstable mode, or along its band if none is found. It counts as lost there if its fastest atom's distance to one of its 4 nearest neighbours changes by over 0.3 Å. Any band still running 120 minutes into the search is stopped, and so is any relaxation at 180 minutes. Fixed settings of the denser bands in PET-OMat: up to 12 hops that still have no saddle, and may decide the easiest path or the barrier that was asked for, get such bands from two starts, and keep the lower. Those have 7 to 35 images between their ends, whatever number the run has set, and springs of 5 eV/Å². FIRE moves them whole for up to 250 steps, and only then do their top images climb, by BFGS. They are given up 220 minutes into the search, and in this potential the search's other two limits on time are 180 minutes longer than usual. Within one search, any second potential only recalculates the energies, with no atom moved, and its figures aren't given here.", "The remaining notes are on the crystal's structure and ground state.", "The magnetic order is undecided, since the states that were compared may fill their orbitals differently.", "In its magnetic order, a distortion shifts atoms by up to 0.02 Å, which is averaged out in the structure that is given.", "Without a U, the gap in r²SCAN of a compound with moments on an open d shell can be several times too narrow.", "The ground state leaves out spin–orbit coupling, which is strong on Ru, and can change or remove the moments, and with them the order and any gap."]}, "run_times": {"this_calculation": ["The learned potential PET-OMat, relaxations and nudged elastic bands for an interstitial's hops, then single points of the smaller cell in MACE-MPA-0 (89 atoms, at least 9 paths, minima and saddles relaxed again with 177 atoms): 4.4 h on 16 vCPUs (AMD EPYC)."]}}